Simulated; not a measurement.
{"subject": "Diffusion of one Sn adatom at an A step (with a square microfacet) of Mg(0001)", "series": ["Adatoms at an A step (with a square microfacet) of Mg(0001), in which the adatom changes", "Sn adatoms at an A step (with a square microfacet) of metals' close-packed faces, in which the substrate's metal changes"], "substrate": "The cell has Mg₁₀₈ and one adatom, in 9.53 × 22.60 Å at 90°, and is 26.3 Å high. It was cut from the hcp crystal (a = 3.177 Å in r²SCAN+rVV10, and r²SCAN+rVV10's c/a of 1.618), with close-packed rows along x, and its lowest 54 atoms are held. The slab is the vicinal (1 0 -1 8) face, whose straight steps have no kinks and lie only four or five rows apart. The clean slab was relaxed in each semilocal method, also from one random shake, which found nothing lower by over 0.02 eV. No other reconstruction was tried, whatever the real face does.", "method": {"r²SCAN+rVV10": "Plane-wave PAW in the DFT code, with a cutoff of 450 eV (the middle of a smooth one), 4 × 2 k-points shifted off Γ, Gaussian smearing of 0.15 eV extrapolated to zero, and a dipole correction. Sites and saddles were run without spin, unless a test of each found a lower magnetic state. Each site and saddle is converged to 0.03 eV/Å on DFT's own forces, and each saddle's DFT curvature along its path is negative or nearly zero, unless a doubt says otherwise. Forces had an SCF tolerance of 1e-6 eV an atom, which is looser than the default. Each energy had the default, and the program's search for lower electronic states.", "PBEsol": "Converged in the same way at its own lattice constant (-0.0%), with a cutoff of 420 eV. Its points began at r²SCAN+rVV10's, and it had no search of its own for other sites or paths.", "RPBE": "Converged in the same way at its own lattice constant (+1.7%), with a cutoff of 420 eV. Its points began at r²SCAN+rVV10's, and it had no search of its own for other sites or paths.", "search": "The learned potential PET-MAD-S v1.6.0, corrected to this case's 34 r²SCAN+rVV10 points, proposed the structures. From 22 unlike places it found 6 sites and traced 5 paths between sites, and 2 exchanges with one surface atom, of which DFT followed the lowest if it came within about 0.6 eV of the hops. Every energy here is DFT's, but which sites a saddle joins, and the stability of each point in other directions, rest on that corrected potential.", "left_out": "The energies have no zero-point or thermal part, and no spin–orbit coupling. The cell is neutral, and the surface has no defects but those named."}, "known_errors": ["Against 5 measured barriers along steps, r²SCAN+rVV10's median error is 35% (0.27 eV), and against 10 measured Ehrlich–Schwoebel barriers it is 0.15 eV (120% of their mean size), with 0.68 eV the worst. PBEsol's are 39% and 136%, and RPBE's 30% and 98%. Always guessing the median measured value would err by 18% and 0.05 eV (44%), so both miss our marks. It was noticed afterwards that one measured descent probably counts from a trap at the step's brink. Counted so, r²SCAN+rVV10's median error falls to 0.10 eV (85%), which still misses. Real steps have kinks, at which descent can be easier. On flat faces, mostly of metals, r²SCAN+rVV10's barriers have a median error of 26% against 87 measurements, which misses our mark of 20%.", "Against 26 measured adsorption energies of metal atoms, nearly all on metals, r²SCAN+rVV10's median error is 26% (0.53 eV; always guessing the measured median gives 15%), and it binds too strongly in 21. That misses our mark of 10%.", "A harder search from other starts, begun on another potential, was made for 7 random cases of this sort (1 slower one had not ended, and may do worse). It changed none of 27 barriers by over 0.03 eV, and 1 more had a value in only one of the searches. Rearranged structures are only met by chance, and it met one over 0.1 eV below the usual search's lowest in none of those cases.", "In 4 random cases at steps, one more layer with a finer k-mesh and more vacuum changed barriers by a mean of 0.02 eV (4% of their mean size) and at most 0.05 eV, and adsorption energies by a mean of 0.01 eV (1% or less of their mean size) and at most 0.01 eV. It changed one case's Ehrlich–Schwoebel barriers by more, from +0.09 to -0.06 eV by a hop, and from -0.07 to -0.16 by exchange. Wider terraces weren't tried. "], "meanings": "An adsorption energy is from the clean slab and the free atom, and is negative where the atom binds. The terrace's hop runs along the step, between the first and second rows behind the edge's own. A barrier for descending counts from the lowest site at the brink, or from the terrace's if the brink has none. An Ehrlich–Schwoebel barrier is the descent's saddle less that of the terrace's hop. In an exchange the adatom takes the place of an atom of the edge, and pushes it out to the step's foot. Exchange on the terrace and along the foot isn't covered, though on some (100) faces it is the terrace's easier move.", "energies_eV": {"barrier for hopping along the step's foot": {"r²SCAN+rVV10": 0.588, "PBEsol": 0.51, "RPBE": 0.479}, "barrier for descending by a hop": {"r²SCAN+rVV10": 0.73, "PBEsol": 0.719, "RPBE": 0.61}, "Ehrlich–Schwoebel barrier, by a hop": {"r²SCAN+rVV10": 0.486, "PBEsol": 0.489, "RPBE": 0.385}, "barrier for descending by exchange": {"r²SCAN+rVV10": 0.031, "PBEsol": 0.019, "RPBE": 0.064}, "Ehrlich–Schwoebel barrier, by exchange": {"r²SCAN+rVV10": -0.213, "PBEsol": -0.211, "RPBE": -0.161}, "energy at the step's foot, from the terrace": {"r²SCAN+rVV10": -1.019, "PBEsol": -0.938, "RPBE": -0.813}, "adsorption energy at the step's foot": {"r²SCAN+rVV10": -4.058, "PBEsol": -4.142, "RPBE": -3.38}}, "agreement_between_methods": ["The barrier for hopping along the step's foot spans 0.109 eV among these 3 methods, or 21% of their mean size.", "The adsorption energy at the step's foot spans 0.762 eV among these 3 methods, or 20% of their mean size.", "Of descent by a hop and descent by exchange, descent by exchange is lower in r²SCAN+rVV10, PBEsol and RPBE.", "They agree on the sign of each energy that more than one of them gives."], "rates_per_second": {"about": "At 25, 100, 250 and 400 °C, for crossing one copy of that saddle from the site that its barrier counts from, by transition-state theory with no tunnelling or recrossing. Every method takes r²SCAN+rVV10's prefactors, which treat the adatom alone, on a held slab, as a quantum harmonic oscillator. The prefactors haven't been checked against measurements, and an error of 0.1 eV in a barrier changes a rate 49-fold at 25 °C and 5.6-fold at 400 °C.", "hopping on the terrace": {"prefactor": "1.6e12, 1.6e12, 1.6e12, 1.6e12 (from vibrations of 1.5, 2.0 and 3.2 THz at the site, and 1.9 and 3.2 THz across the saddle)", "note": "The barrier is under 3 kT from 400 °C in r²SCAN+rVV10, PBEsol and RPBE. The motion is then no longer by separate hops, and the rate is only a scale.", "r²SCAN+rVV10": "2.6e9, 9.3e9, 4.0e10, 9.1e10", "PBEsol": "5.0e9, 1.6e10, 5.9e10, 1.2e11", "RPBE": "7.0e9, 2.1e10, 7.2e10, 1.4e11", "fastest_over_slowest": "2.8, 2.2, 1.8, 1.6"}, "hopping along the step's foot": {"prefactor": "2.5e12, 2.5e12, 2.5e12, 2.5e12 (from vibrations of 2.5, 2.5 and 3.0 THz at the site, and 2.6 and 3.0 THz across the saddle)", "r²SCAN+rVV10": "2.8e2, 2.8e4, 5.3e6, 9.7e7", "PBEsol": "5.9e3, 3.2e5, 3.0e7, 3.7e8", "RPBE": "2.0e4, 8.4e5, 6.0e7, 6.4e8", "fastest_over_slowest": "70, 30, 11, 6.5"}, "descending by a hop": {"prefactor": "1.3e12, 1.3e12, 1.3e12, 1.3e12 (from vibrations of 1.6, 2.4 and 3.0 THz at the site, and 2.9 and 2.9 THz across the saddle)", "r²SCAN+rVV10": "6.1e-1, 1.9e2, 1.2e5, 4.6e6", "PBEsol": "9.4e-1, 2.6e2, 1.6e5, 5.5e6", "RPBE": "6.6e1, 7.7e3, 1.8e6, 3.6e7", "fastest_over_slowest": "1.1e2, 42, 14, 7.9"}, "descending by exchange": {"prefactor": "1.6e12, 1.6e12, 1.6e12, 1.6e12 (assumed to be that for hopping on the terrace, so these rates may be tenfold off or more)", "note": "The barrier is under 3 kT from 25 °C in r²SCAN+rVV10, PBEsol and RPBE. The motion is then no longer by separate hops, and the rate is only a scale.", "r²SCAN+rVV10": "4.7e11, 6.0e11, 7.9e11, 9.2e11", "PBEsol": "7.5e11, 8.7e11, 1.0e12, 1.1e12", "RPBE": "1.3e11, 2.2e11, 3.8e11, 5.2e11", "fastest_over_slowest": "5.8, 4.1, 2.7, 2.2"}}, "sites_and_saddles_in_r²SCAN+rVV10": {"terrace site": {"nearest_neighbours_A": "2 Mg at 2.84, 1 Mg at 3.05, 1 Mg at 3.24", "distance_beyond_the_edge's_row_A": -5.58, "height_over_the_edge's_row_A": 2.19, "most_displaced_atom_of_the_slab": "Mg, by 0.38 Å", "adatom's_Hirshfeld_moment_muB": 0.0, "change_in_the_work_function_eV": 0.14, "atoms_around_the_adatom_A": "Sn 0.00 0.00 0.00; Mg 1.70 0.69 -2.17; Mg -1.70 0.69 -2.17; Mg 0.00 -1.95 -2.34; Mg 0.00 3.03 -1.13; Mg 3.19 -1.98 -2.54; Mg -3.19 -1.98 -2.54"}, "saddle on the terrace": {"nearest_neighbours_A": "1 Mg at 2.81, 1 Mg at 2.90, 1 Mg at 2.95", "distance_beyond_the_edge's_row_A": -3.47, "height_over_the_edge's_row_A": 2.18, "most_displaced_atom_of_the_slab": "Mg, by 0.29 Å", "adatom's_Hirshfeld_moment_muB": 0.0, "change_in_the_work_function_eV": 0.16, "adatom's_rough_share_of_the_motion_along_the_path": 0.66, "atoms_around_the_adatom_A": "Sn 0.00 0.00 0.00; Mg -1.31 1.41 -2.05; Mg 0.46 -1.39 -2.51; Mg 2.00 1.23 -1.78; Mg -2.66 -1.32 -2.30; Mg 0.37 3.75 -1.22"}, "site at the brink": {"energy_over_the_terrace_site_eV": -0.079, "nearest_neighbours_A": "1 Mg at 2.80, 1 Mg at 2.85, 1 Mg at 3.05, 1 Mg at 3.17", "distance_beyond_the_edge's_row_A": -1.04, "height_over_the_edge's_row_A": 2.04, "most_displaced_atom_of_the_slab": "Mg, by 0.55 Å", "adatom's_Hirshfeld_moment_muB": 0.0, "change_in_the_work_function_eV": 0.22, "atoms_around_the_adatom_A": "Sn 0.00 0.00 0.00; Mg -0.91 2.00 -1.75; Mg 0.93 -1.24 -2.39; Mg 2.25 1.38 -1.53; Mg -2.15 -0.98 -2.10; Mg 0.80 1.36 -4.35; Mg -4.06 1.52 -1.71"}, "saddle of the descent by a hop": {"energy_over_the_terrace_site_eV": 0.651, "nearest_neighbours_A": "2 Mg at 2.72", "distance_beyond_the_edge's_row_A": 0.97, "height_over_the_edge's_row_A": 1.67, "most_displaced_atom_of_the_slab": "Mg, by 0.27 Å", "adatom's_Hirshfeld_moment_muB": 0.35, "cell's_moment_muB": 0.47, "change_in_the_work_function_eV": 0.21, "adatom's_rough_share_of_the_motion_along_the_path": 0.9, "atoms_around_the_adatom_A": "Sn 0.00 0.00 0.00; Mg -1.84 -0.52 -1.94; Mg 1.84 -0.52 -1.94; Mg 0.00 -3.03 -2.18; Mg -1.59 2.02 -3.70; Mg 1.59 2.02 -3.71; Mg 0.00 -0.65 -4.47"}, "saddle of the descent by exchange": {"energy_over_the_terrace_site_eV": -0.048, "nearest_neighbours_A": "1 Mg at 2.78, 1 Mg at 2.84, 1 Mg at 2.97, 1 Mg at 3.00", "distance_beyond_the_edge's_row_A": -0.78, "height_over_the_edge's_row_A": 1.61, "most_displaced_atom_of_the_slab": "Mg, by 1.21 Å, with its neighbours 1 Sn at 2.78, 1 Mg at 2.85, 1 Mg at 3.08, 1 Mg at 3.13 Å", "adatom's_Hirshfeld_moment_muB": 0.0, "change_in_the_work_function_eV": 0.15, "adatom's_rough_share_of_the_motion_along_the_path": 0.4, "atoms_around_the_adatom_A": "Sn 0.00 0.00 0.00; Mg -0.97 2.22 -1.37; Mg 1.20 -1.66 -1.97; Mg 2.51 1.06 -1.19; Mg -1.95 -1.34 -1.84; Mg 0.97 1.00 -3.85"}, "site at the step's foot": {"energy_over_the_terrace_site_eV": -1.019, "nearest_neighbours_A": "2 Mg at 2.90, 2 Mg at 2.92, 1 Mg at 3.01", "distance_beyond_the_edge's_row_A": 2.58, "height_over_the_edge's_row_A": -0.25, "most_displaced_atom_of_the_slab": "Mg, by 0.18 Å", "adatom's_Hirshfeld_moment_muB": 0.0, "change_in_the_work_function_eV": 0.09, "atoms_around_the_adatom_A": "Sn 0.00 0.00 0.00; Mg 1.68 0.00 -2.36; Mg -1.69 0.00 -2.36; Mg 1.64 -2.41 -0.27; Mg -1.64 -2.41 -0.27; Mg 0.00 2.60 -1.50; Mg 0.00 -2.63 -2.95"}, "saddle along the step's foot": {"energy_over_the_terrace_site_eV": -0.431, "nearest_neighbours_A": "1 Mg at 2.81, 1 Mg at 2.96, 2 Mg at 3.03", "distance_beyond_the_edge's_row_A": 3.23, "height_over_the_edge's_row_A": -0.33, "most_displaced_atom_of_the_slab": "Mg, by 0.41 Å", "adatom's_Hirshfeld_moment_muB": 0.0, "change_in_the_work_function_eV": 0.11, "adatom's_rough_share_of_the_motion_along_the_path": 0.82, "atoms_around_the_adatom_A": "Sn 0.00 0.00 0.00; Mg 0.00 -0.72 -2.72; Mg 0.00 -2.93 -0.41; Mg 1.57 2.00 -1.65; Mg -1.57 2.00 -1.65; Mg 3.12 -0.67 -2.18; Mg -3.12 -0.67 -2.18"}}, "clean_surface": {"work_function_eV": {"r²SCAN+rVV10": 3.79, "PBEsol": 3.72, "RPBE": 3.6}}, "free_atom": {"moment_muB": {"r²SCAN+rVV10": 2.0, "PBEsol": 2.0, "RPBE": 2.0}, "has_fractional_occupations_in": ["PBEsol"]}, "run_times": ["r²SCAN+rVV10 relaxation of a bulk metal in the DFT code (2 atoms): 15 s on 8 vCPUs (AMD EPYC).", "r²SCAN+rVV10 relaxation of a clean slab (108 atoms): 662 s on 16 vCPUs (Intel Xeon 6975P-C).", "search for sites and paths on the learned potential PET-MAD-S v1.6.0 (109 atoms): 299 s on 8 vCPUs (Intel Xeon).", "r²SCAN+rVV10 single points that steer the search in the DFT code, 6 runs (109 atoms): 10 to 24 s each on one H100.", "search for sites and paths on the learned potential PET-MAD-S v1.6.0, corrected to the DFT points so far, 3 runs (109 atoms): 291 to 418 s each on 8 vCPUs (AMD EPYC, Intel Xeon).", "r²SCAN+rVV10 points that settle a minimum, and its search for lower states, in the DFT code, 3 runs (109 atoms): 38 to 49 s each on one H100.", "r²SCAN+rVV10 points that settle a saddle, and its search for lower states, in the DFT code, 5 runs (109 atoms): 39 to 57 s each on one H100.", "r²SCAN+rVV10 single point of a clean slab, with the search for lower states, in the DFT code (108 atoms): 617 s on 16 vCPUs (AMD EPYC).", "r²SCAN+rVV10 states of a free atom in the DFT code (1 atoms): 148 s on 8 vCPUs (AMD EPYC).", "r²SCAN+rVV10 single points for the adatom's vibrations in the DFT code, 6 runs (109 atoms): 24 to 46 s each on one H100.", "PBEsol relaxation of a bulk metal in the DFT code (2 atoms): 7 s on 8 vCPUs (AMD EPYC).", "PBEsol relaxation of a clean slab, 2 runs (108 atoms): 31 to 399 s each on 16 vCPUs (AMD EPYC, AMD EPYC 9755).", "PBEsol single point of a clean slab, with the search for lower states, in the DFT code (108 atoms): 446 s on 16 vCPUs (Intel Xeon 6975P-C).", "PBEsol states of a free atom in the DFT code (1 atoms): 70 s on 8 vCPUs (AMD EPYC).", "PBEsol points that settle a minimum, and its search for lower states, in the DFT code, 3 runs (109 atoms): 24 to 39 s each on one H100.", "PBEsol points that settle a saddle, and its search for lower states, in the DFT code, 5 runs (109 atoms): 29 to 39 s each on one H100.", "RPBE relaxation of a bulk metal in the DFT code (2 atoms): 7 s on 8 vCPUs (AMD EPYC).", "RPBE relaxation of a clean slab, 2 runs (108 atoms): 67 to 487 s each on 16 vCPUs (Intel Xeon).", "RPBE single point of a clean slab, with the search for lower states, in the DFT code (108 atoms): 505 s on 16 vCPUs (AMD EPYC 9755).", "RPBE states of a free atom in the DFT code (1 atoms): 39 s on 8 vCPUs (AMD EPYC).", "RPBE points that settle a minimum, and its search for lower states, in the DFT code, 3 runs (109 atoms): 26 to 32 s each on one H100.", "RPBE points that settle a saddle, and its search for lower states, in the DFT code, 5 runs (109 atoms): 29 to 39 s each on one H100."]}